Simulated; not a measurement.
{"formula": "Zr4RhBi2", "space_group": "I4/mcm", "property": "relaxed structure and formation energy", "method": {"name": "r²SCAN", "program": "dft", "known_error": "On compounds other than oxides and halides in our tests, it missed measured formation enthalpies by 0.06 eV per atom and volumes by 1.6% on average. Its competing phases and elements may have used any of our builds. Put on one zero, their energies agreed within 0.13 meV per atom in nine of ten, but about one magnetic run in fifty ended in another state."}, "notes": ["A learned potential took the relaxation's first steps, and DFT finished it. No distortion of lower symmetry was looked for, except any that an order of spins or orbitals brings, so the crystal may be unstable against one.", "The values with spin–orbit coupling rest on a further run, with no atom moved. All the others leave it out. In our tests on four compounds of Pb, formation energies lay 0.12 eV per atom below measured enthalpies on average without the coupling, and 0.03 below with it.", "The hull is built from a list of measured and predicted phases of these elements, in the same method. Most of those were relaxed by a learned potential and then loosely by DFT, which in a few left the potential's cell as it was.", "In our tests the cohesive energies of 22 transition metals missed by 0.4 eV per atom on average, and a compound carries its elements' errors in proportion.", "Without spin–orbit coupling, which lowers free atoms of Tl, Pb, Bi and Po, the cohesive energy is too high.", "The states at the Fermi level are averaged over about 0.1 eV.", "The formation energy is relative to ω-Zr (lower in r²SCAN than its usual form), fcc Rh and rhombohedral Bi.", "Our list of phases has no other structure of this formula, so none was compared."], "values": {"formation_energy_eV_per_atom": -0.559, "energy_above_hull_meV_per_atom": 29, "cohesive_energy_eV_per_atom": 5.24, "band_gap_eV": 0.0, "states_at_fermi_level_per_eV_per_atom": 0.43, "unenhanced_sommerfeld_coefficient_mJ_per_K2_per_mol_of_atoms": 1.03, "density_g_per_cm3": 8.78, "volume_Å3_per_atom": 23.94, "magnetic_order": "none", "formation_energy_with_spin_orbit_eV_per_atom": -0.534, "band_gap_with_spin_orbit_eV": 0.0, "states_at_fermi_level_with_spin_orbit_per_eV_per_atom": 0.46, "dimensions_of_bonding": 3, "is_polar": false, "nearest_neighbours_Å": {"Rh–Rh": 2.67, "Zr–Rh": 2.79, "Zr–Bi": 3.07}, "neighbours": {"Zr": "2 Rh at 2.79 Å (57° apart), 4 Bi (1 at 3.07, 1 at 3.15 and 2 at 3.26 Å) and 7 Zr (4 at 3.26, 1 at 3.40 and 2 at 3.46 Å)", "Rh": "2 Rh at 2.67 Å and 8 Zr at 2.79 Å", "Bi": "8 Zr (2 at 3.07, 2 at 3.15 and 4 at 3.26 Å)"}, "lowest_mixture_of_other_formulas": [{"formula": "Zr6RhBi2", "space_group": "P-62m", "share_of_atoms": 0.566, "formation_energy_eV_per_atom": -0.524, "structure_is_by_analogy": true}, {"formula": "ZrRhBi", "space_group": "F-43m", "share_of_atoms": 0.24, "formation_energy_eV_per_atom": -0.838, "structure_is_by_analogy": true}, {"formula": "Zr10Bi7", "space_group": "P-31m", "share_of_atoms": 0.194, "formation_energy_eV_per_atom": -0.463, "structure_is_by_analogy": true}], "energy_above_that_mixture_meV_per_atom": 29}, "structure": {"cell": {"a": 11.207, "c": 5.337}, "sites": [["Zr", "16k", 0.0836, 0.202, 0], ["Rh", "4a", 0, 0, 0.25], ["Bi", "8h", 0.1416, 0.6416, 0]], "relaxed_in": "r²SCAN", "before_relaxation": {"source": "a calculated one, made by putting other elements into a structure from the Materials Project or the Crystallography Open Database and relaxing it with the learned potential PET-OMat", "space_group": "I4/mcm", "cell": {"a": 11.314, "c": 5.334}, "sites": [["Zr", "16k", 0.0826, 0.2001, 0], ["Rh", "4a", 0, 0, 0.25], ["Bi", "8h", 0.1428, 0.6428, 0]]}}, "notes_on_the_results": {"notes": ["No lower state came from starting with parallel or opposed spins."]}, "run_times": {"relaxation_and_ground_state": ["The learned potential PET-MAD, first guess at the structure, which DFT may not use (14 atoms): 14 s on 4 vCPUs (AMD EPYC).", "r²SCAN single point, 3 runs (14 atoms): from 17 s (160 k-points, light settings) to 32 s (320 k-points) on 4 vCPUs (AMD EPYC), summing to 69 s.", "r²SCAN single point, 8 runs (spin-polarised, light settings): from 11 s (14 atoms, 160 k-points) to 22 s (28 atoms, 80 k-points) on 16 vCPUs (AMD EPYC), summing to 2.1 min.", "r²SCAN relaxation (14 atoms, 160 k-points, 5 steps): 15 s on 16 vCPUs (AMD EPYC).", "r²SCAN single point with band energies (14 atoms, 160 k-points, bands at 82 k-points): 18 s on 16 vCPUs (AMD EPYC).", "r²SCAN single point with density of states (14 atoms, 81 k-points, 648-point k-mesh for the density of states): 13 s on 16 vCPUs (AMD EPYC).", "r²SCAN+SOC single point with density of states (14 atoms, 81 k-points, 648-point k-mesh for the density of states): 40 s on 16 vCPUs (AMD EPYC).", "Together these used 63 vCPU-minutes."]}}